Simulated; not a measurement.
{"formula": "RbCuMgCl6", "space_group": "C2", "property": "effective masses", "method": {"name": "r²SCAN+rVV10 without spin–orbit coupling or phonons, as the bare bands' conductivity masses, averaged over each edge's carriers at 300 K", "program": "The DFT code and BoltzTraP2 26.3.1"}, "notes": ["A carrier's mass is the harmonic mean over directions.", "The distance to the next band is the least at one k-point, among the states within 0.1 eV of the edge.", "Values are capped at 50 mₑ. A heavier mass is only rough, and the interpolation's noise can make it far too light.", "Coordinates of k are in the reciprocal axes of the conventional cell."], "caution": "Some of these results are doubtful; see the notes after them.", "structure": {"cell": {"a": 6.757, "b": 9.97, "c": 7.338, "beta": 97.36}, "sites": [["Rb", "2a", 0, 0, 0], ["Cu", "2b", 0, 0.7106, 0.5], ["Mg", "2b", 0, 0.3489, 0.5], ["Cl", "4c", 0.1295, 0.5531, 0.6851], ["Cl", "4c", 0.1881, 0.2293, 0.7429], ["Cl", "4c", 0.1832, 0.8619, 0.66]], "relaxed_in": "r²SCAN+rVV10", "starting_structure": "a calculated one from the Alexandria database"}, "values": {"electron_mass_mₑ": 3.5, "electron_masses_by_direction_mₑ": {"along b": 1.3, "at 3° from [101]": 13, "at 7° from [10−1]": 44}, "electron_density_of_states_mass_mₑ": 8.2, "effective_density_of_conduction_states_at_300_K_per_cm3": 5.8e+20, "conduction_bottom_at": "near k = (0.01, 0.56, 0.49)", "distance_to_the_next_conduction_band_eV": "over 5", "hole_mass_mₑ": 8.2, "hole_masses_by_direction_mₑ": {"at 6° from a": 5.4, "along b": 6.1, "at 6° from the normal to the ab plane": "over 50"}, "hole_density_of_states_mass_mₑ": 9.8, "effective_density_of_valence_states_at_300_K_per_cm3": 7.7e+20, "valence_top_at": "zone-boundary point k = (0, 0, 0.5)", "distance_to_the_next_valence_band_eV": 0.15}, "ground_state": {"method": "r²SCAN+rVV10", "program": "dft", "energy_above_hull_meV_per_atom": 87, "magnetic_order": "none"}, "notes_on_the_results": {"notes": ["Electrons, whose edge lies at a point near k = (0.01, 0.56, 0.49): 1.31 mₑ along b, 13.2 at 3° from [101] and 44.3 at 7° from [10−1], with a harmonic mean of 3.49. Their density-of-states mass, with all bands and valleys, is 8.16 mₑ. At the edge's own wavevector, the next band lies 6.82 eV higher. Among the states within 0.1 eV of the edge, that vertical distance falls to about 5.64 eV.", "Holes, whose edge lies at the zone-boundary point k = (0, 0, 0.5): 5.40 mₑ at 6° from a, 6.14 along b and 51 at 6° from the normal to the ab plane, with a harmonic mean of 8.16. Their density-of-states mass, with all bands and valleys, is 9.84 mₑ. At the edge's own wavevector, the next band lies 0.25 eV lower. Among the states within 0.1 eV of the edge, that vertical distance falls to about 0.15 eV.", "The gap of these bands, 0.60 eV, is well under HSE06's with spin–orbit coupling, 1.37, but HSE06 can overstate the gaps of such compounds, so either may be the nearer.", "The remaining notes are on the crystal's structure and ground state.", "At its size, the gap in r²SCAN+rVV10 is typically 20 to 40% too narrow, by our tests, and can be under half the real one."], "on_the_method": {"known_error": "We have no test on bands as narrow as its electrons' and holes', whose masses depend strongly on the functional, and whose real carriers often hop as small polarons."}}, "run_times": {"this_property": ["r²SCAN+rVV10 single point with band energies, 5 runs (9 atoms, 100 k-points): from 11 s (bands at 305 k-points) to 30 s (bands at 320 k-points) on 16 vCPUs (Intel Xeon), summing to 1.8 min.", "r²SCAN+rVV10 single point with band energies (9 atoms, 100 k-points, bands at 1 k-point): 23 s on 4 vCPUs (Intel Xeon).", "BoltzTraP2, band interpolation and Boltzmann transport (9 atoms, 5 bands, 603 irreducible k-points): 8 s on 4 vCPUs (Intel Xeon).", "Together these used 31 vCPU-minutes."]}}